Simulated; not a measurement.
{"formula": "Ca4GaSn3", "space_group": "Pmm2", "property": "orbital make-up of the electronic states", "method": {"name": "r²SCAN, with Löwdin's projections of the states", "program": "our DFT code", "known_error": "In our tests on 61 crystals, our DFT code and VASP agreed within 0.05 eV on a centre and 1 point on a share nine times in ten, but another choice of orbitals often changes a share by 10 to 60% of itself, and typically moves a centre by 0.1 eV, or by 0.3 for an early metal's d and 0.7 for a metal's p."}, "notes": ["Our DFT code projects the states on free atoms' orbitals, made orthogonal by Löwdin's method, and our own script averages over energy, so counts and shares are approximate.", "A shell's centre is the mean energy of the middle 80% of its filled states, over all its element's atoms, and its marks are the means around their 10% and 90% points. Its count includes its share of the bonds, so a formally empty shell has one too.", "Energies are from the Fermi level, and states are counted down to −17 eV. A shell may have gaps between its marks, so its centre is a mean and needn't be a level. Weight in a distant band can pull a mark far out, and the centre too.", "Densities of states are of both spins, and are converged to about 5%, except beside narrow peaks and in dips. Those at the Fermi level are averaged over about 0.1 eV, so beside a steep edge they take in its tail.", "The rest of the states lies in shells that aren't named, such as most elements' outer s, or in no orbital, as between the atoms. Most metals' empty p shells aren't projected on, so their neighbours' counts and shares take in part of that weight.", "The empty d shell of Ca is projected on for the shares, and not for the counts.", "The d shell of Ca is wide enough to take in part of the neighbours' states, so its weight at the Fermi level can be too high.", "These states are calculated without spin–orbit coupling, which would split Sn 5p."], "structure": {"cell": {"a": 4.37, "b": 4.721, "c": 11.389}, "sites": [["Ca", "1a", 0, 0, 0], ["Ca", "1b", 0, 0.5, 0.4868], ["Ca", "1c", 0.5, 0, 0.7186], ["Ca", "1d", 0.5, 0.5, 0.2243], ["Ga", "1a", 0, 0, 0.2773], ["Sn", "1b", 0, 0.5, 0.7738], ["Sn", "1c", 0.5, 0, 0.4304], ["Sn", "1d", 0.5, 0.5, 0.9404]], "relaxed_in": "r²SCAN", "starting_structure": "a calculated one from the Materials Project"}, "values": {"filled_shells": {"Ga 4s": {"electrons_per_atom": 1.5, "centre_eV": -5.86, "lower_mark_eV": -8.5, "upper_mark_eV": -2.6}, "Ga 4p": {"electrons_per_atom": 2.9, "centre_eV": -1.69, "lower_mark_eV": -5.4, "upper_mark_eV": -0.5}, "Sn 5s": {"electrons_per_atom": 1.6, "centre_eV": -7.44, "lower_mark_eV": -9.4, "upper_mark_eV": -4.1}, "Sn 5p": {"electrons_per_atom": 3.6, "centre_eV": -2.19, "lower_mark_eV": -5.1, "upper_mark_eV": -0.8}}, "states_at_the_fermi_level_per_eV_per_atom": 0.24, "mean_states_per_eV_per_atom_in_ranges_from_the_fermi_level": {"−1.5 to 0 eV": 0.47, "−0.3 to 0 eV": 0.22, "0 to 0.3 eV": 0.29, "0 to 1.5 eV": 0.52}, "shares_at_the_fermi_level_percent": {"Ca 3d": 46, "Sn 5p": 28, "Ga 4p": 17, "Sn 5s": 2, "Ga 4s": 1, "the rest": 6}, "states_at_the_fermi_level_per_eV_per_atom_of_its_element": {"Ca 3d": 0.22, "Ga 4s": 0.018, "Ga 4p": 0.33, "Sn 5s": 0.013, "Sn 5p": 0.18}}, "ground_state": {"method": "r²SCAN", "program": "our DFT code", "energy_above_hull_meV_per_atom": 7, "magnetic_order": "none"}, "notes_on_the_results": {"notes": ["Within 1.5 eV of the Fermi level the density of states, per eV and atom and averaged over about 0.1 eV, is highest (0.67) at the lower end of that range. Within 1.5 eV of the Fermi level it is lowest (0.21) at −0.20 eV."]}, "run_times": {"this_property": ["Our DFT code, r²SCAN single point with density of states, 2 runs (8 atoms, 192 k-points, 1,260-point k-mesh for the density of states): 41 s each on 16 vCPUs (AMD EPYC).", "Of these, the runs added for the analysis of the shells (methods run: r²SCAN) used 11 vCPU-minutes.", "Of these, the runs added for the analysis of the Fermi level (methods run: r²SCAN) used 11 vCPU-minutes.", "A calculation may also rest on runs that weren't added for it."]}}